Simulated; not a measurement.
{"formula": "BaAu2SbAs", "space_group": "P2_1/m", "property": "optical response and colour of a metal", "method": {"name": "r²SCAN+rVV10", "program": "dft", "known_error": "In our tests on 21 metals, its reflectance near 633 nm missed the measured one by 4 percentage points in the median, but by 19 to 28 in copper, TiN and AuAl₂, and in an earlier test by 38 in VN."}, "notes": ["The spectrum is that of independent particles, without local fields or spin–orbit coupling. The free electrons' damping isn't calculated, but taken as 0.1 eV. The transitions between bands are smeared by 0.1 eV, and their lifetimes, which would smooth peaks and dips, are left out.", "A reflectance is a flat surface's at normal incidence, and the colour is that of its mirror reflection in daylight. They and ε are means over polarisations. The film is free-standing and has that mean ε, and the sunlight is AM1.5G. The sphere is far smaller than the wavelength, and a value for a range is a mean over photon energy. The dip is the lowest clear local minimum from 390 to 750 nm, and its place is only rough.", "r²SCAN+rVV10 puts the filled d bands of Au too high, so any transitions from them begin too low, in a true metal by some tenths of an eV.", "The lowest plasmon is taken as the first energy at which ε₁ rises through zero with an ε₂ under 2, or under 5 if that zero is sharp. The strongest peak of energy loss can lie far higher. Over 8 eV ε₁ often grazes zero, so the plasmon can be many eV wide, and another zero could have counted. Its energy hasn't been tested against measurement."], "values": {"unscreened_plasma_energy_of_free_electrons_eV": 3.73, "least_unscreened_plasma_energy_over_polarisations_eV": 2.5, "polarisation_of_plasmon_and_onset": "in the direction in which the crystal conducts best", "lowest_plasmon_eV": 11.7, "interband_onset_eV": null, "reflectance_percent": {"450 nm": 42, "550 nm": 43, "633 nm": 40, "650 nm": 40}, "permittivity_at_633_nm": {"ε1": 3.9, "ε2": 11}, "dip_in_reflectance": {"wavelength_nm": 690, "reflectance_percent": 39}, "interband_ε2": {"0.5 eV": 53, "0.75 eV": 42, "1 eV": 25, "1.25 eV": 16, "1.5 eV": 11, "2 eV": 11, "3 eV": 13, "5 eV": 7.4}, "colour_CIELAB": {"L*": 71, "a*": -2, "b*": 0, "C*": 2}, "sunlight_absorbed_by_an_opaque_piece_percent": 48, "daylight_through_a_10_nm_film_percent": 35, "width_of_hyperbolic_range_eV": 0.0, "absorption_of_a_small_sphere_in_water_um2_per_um3": {"400 to 700 nm": 16, "700 to 1350 nm": 9.5}, "mean_interband_ε2_from_800_to_2500_nm": 28}, "structure": {"cell": {"a": 4.886, "b": 4.757, "c": 10.537, "beta": 91.39}, "sites": [["Ba", "2e", 0.2377, 0.25, 0.2618], ["Au", "2e", 0.2527, 0.25, 0.6066], ["Au", "2e", 0.8121, 0.25, 0.0018], ["Sb", "2e", 0.3048, 0.25, 0.869], ["As", "2e", 0.7495, 0.25, 0.5012]], "relaxed_in": "r²SCAN+rVV10", "starting_structure": "a calculated one from the Open Quantum Materials Database"}, "ground_state": {"method": "r²SCAN+rVV10", "program": "dft", "energy_above_hull_meV_per_atom": 0, "magnetic_order": "none"}, "notes_on_the_results": {"notes": ["The free electrons' plasma energy is 3.73 eV (4.3 along b, 4.2 nearly perpendicular to the bc plane and 2.5 at 3° from c). The plasmon is given for light polarised in the direction in which the crystal conducts best. That polarisation's ε₁ first rises through zero at 1.87 eV, but with an ε₂ of 11 that is too damped to count as a plasmon. The lowest zero that is sharp, or has little loss, is the plasmon at 11.70 eV.", "Up to 8 eV, the mean ε₂ of the transitions between bands has a local peak of 13 at 2.9 eV. For light polarised in the direction in which the crystal conducts best, the ε₂ of the transitions between bands is already over 1 at 0.3 eV, the lowest energy that is looked at, so no onset is given. A clear window, in which it stays under 1 just above the plasmon, is looked for only where the plasmon lies under 5 eV.", "At 633 nm, by axis, ε is 1.1 + 10i along b, 2.7 + 15i nearly perpendicular to the bc plane and 7.8 + 7.8i at 6° from c. Depending on the polarisation, the reflectance runs from 32 to 47%, a contrast of 14 points by the unrounded values.", "Between 0.5 and 5 eV, a small sphere of it in water absorbs with its most prominent peak at 1.56 eV, where its cross-section for each volume is 17 μm² per μm³ and ε is −1.5 + 6.3i for the polarisation that absorbs most. By 5 eV that cross-section has risen further, to 64. The sphere's plasmon needs ε₁ near −3.5 and a small ε₂.", "From 4.09 eV to 5.23 eV, ε₁ is negative for one polarisation and positive for another, and that is the widest of several such stretches. But to count as hyperbolic it has to be larger in size than ε₂ in both, and no such range is 0.05 eV wide. Within that stretch it comes nearest at 4.83 eV, where ε is −1.4 + 7.6i at 10° from a and 1.4 + 7.5i at 12° from c."]}, "run_times": {"this_property": ["r²SCAN+rVV10 single point with independent-particle optics (10 atoms, 252 k-points, 126-point k-mesh for the optics, 159 bands, k·p interpolation between the k-points): 43 s on 16 vCPUs (AMD EPYC)."]}}